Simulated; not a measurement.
{"formula": "Ti2Cu4GaAl", "space_group": "P4/mmm", "property": "electric field gradients and quadrupole couplings", "method": {"name": "r²SCAN", "program": "dft", "known_error": "In our tests on 74 crystals, 83 quadrupole couplings of various elements lay typically 10% from the measured ones, and within 25% four times in five, though small ones can be far off."}, "notes": ["The gradients are for atoms at rest. Vzz is the tensor's principal value of largest size. A coupling is the size of eQVzz/h, for the isotope's tabulated quadrupole moment Q (Stone, IAEA, INDC(NDS)-0833, 2021). A site's number counts its element's sites in the structure's order."], "caution": "Some of these results are doubtful; see the notes after them.", "structure": {"cell": {"a": 4.221, "c": 5.976}, "sites": [["Ti", "1a", 0, 0, 0], ["Ti", "1d", 0.5, 0.5, 0.5], ["Cu", "4i", 0, 0.5, 0.2488], ["Ga", "1b", 0, 0, 0.5], ["Al", "1c", 0.5, 0.5, 0]], "relaxed_in": "r²SCAN", "starting_structure": "a calculated one from the Open Quantum Materials Database"}, "values": {"sites": {"Ti1": {"Vzz_1e21_V_per_m2": 0.86, "asymmetry": 0.0, "isotope": "49Ti", "quadrupole_coupling_size_MHz": 5.13, "highest_NQR_line_MHz": 1.1}, "Ti2": {"Vzz_1e21_V_per_m2": -0.83, "asymmetry": 0.0, "isotope": "49Ti", "quadrupole_coupling_size_MHz": 4.97, "highest_NQR_line_MHz": 1.07}, "Cu": {"Vzz_1e21_V_per_m2": -0.43, "asymmetry": 0.95, "Vzz_axis": "at right angles to c", "isotope": "63Cu", "quadrupole_coupling_size_MHz": 2.27, "highest_NQR_line_MHz": 1.29}, "Ga": {"Vzz_1e21_V_per_m2": 0.31, "asymmetry": 0.0, "isotope": "69Ga", "quadrupole_coupling_size_MHz": 1.27, "highest_NQR_line_MHz": 0.633}, "Al": {"Vzz_1e21_V_per_m2": -0.08, "asymmetry": 0.0, "isotope": "27Al", "quadrupole_coupling_size_MHz": 0.271, "highest_NQR_line_MHz": 0.081}}}, "ground_state": {"method": "r²SCAN", "program": "dft", "energy_above_hull_meV_per_atom": 9, "magnetic_order": "none"}, "notes_on_the_results": {"notes": ["At Cu, a coarser mesh of k-points changes the gradient by 8%.", "By Löwdin's projections, Cu's d orbitals hold 9.68 electrons, and dxy + dx²−y² − (dxz + dyz)/2 − dz² is 0.00, with z along the axis of Vzz. These counts move charge from anions to cations, so they compare only between sites with like neighbours, and to about 0.03 electron. A positive imbalance makes Vzz more positive, but uneven p orbitals, which aren't counted, often outweigh it.", "At Ti1, Ti2, Ga and Al, a coarser mesh of k-points may change the gradient by up to a quarter, or by 0.04 × 10²¹ V/m² where it is small.", "Where the asymmetry is near 1, Vzz's sign and axis say little."]}, "run_times": {"this_property": ["r²SCAN single point with electric field gradients (8 atoms, 3,600 k-points): 15 s on 16 vCPUs (AMD EPYC).", "r²SCAN single point with electric field gradients (8 atoms, 1,694 k-points): 39 s on 4 vCPUs (Intel Xeon).", "r²SCAN single point (8 atoms, 810 k-points): 26 s on 4 vCPUs (AMD EPYC).", "Together these used 8.3 vCPU-minutes."]}}